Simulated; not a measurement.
{"formula": "MgV2O4", "space_group": "Pbcm", "property": "magnetic ground state among collinear orders", "method": {"name": "r²SCAN+U (U = 1 eV on V)", "program": "dft", "known_error": "On oxides and halides with a U in our tests, it told rightly whether a magnet has a net moment or is an antiferromagnet in 158 of 184, missed measured ordered moments by 0.3 μB on average, and gave an order to 10 of 11 that really have none. Its competing phases and elements may have used any of our builds. Put on one zero, their energies agreed within 0.13 meV per atom in nine of ten, but about one magnetic run in fifty ended in another state."}, "notes": ["The moments are spins alone, and a site's is that within a sphere whose radius is about 0.4 of its atom's shortest bond.", "In our tests on oxides, the gap in r²SCAN with a U missed measured ones by 0.5 eV on average, and was about as often too wide as too narrow."], "caution": "Some of these results are doubtful; see the notes after them.", "structure": {"cell": {"a": 2.876, "b": 9.657, "c": 9.734}, "sites": [["Mg", "4d", 0.2236, 0.1338, 0.25], ["V", "8e", 0.2625, 0.6194, 0.5726], ["O", "4c", 0.2135, 0.25, 0], ["O", "4d", 0.2827, 0.7865, 0.25], ["O", "8e", 0.2614, 0.5238, 0.1147]], "relaxed_in": "r²SCAN+U (U = 1 eV on V)", "starting_structure": "a calculated one from the Materials Project"}, "values": {"magnetic_order": "antiferromagnetic", "kind_of_order_is_decided_in_this_method": true, "net_moment_μB_per_formula_unit": 0.0, "site_moments_μB": {"V": [1.47, -1.47]}, "list_of_orders": [{"order": "the ground state's order (spins opposed in all of the V–V pairs at 2.92 Å, all at 3.02 Å, none at 3.44 Å and none at 4.13 Å)", "energy_meV_per_magnetic_atom": -103}, {"order": "spins opposed in all of the V–V pairs at 2.92 Å, none at 3.02 Å, none at 3.44 Å and none at 4.13 Å", "energy_meV_per_magnetic_atom": -98}, {"order": "spins opposed in all of the V–V pairs at 2.92 Å, all at 3.02 Å, all at 3.44 Å and none at 4.13 Å", "energy_meV_per_magnetic_atom": -92}, {"order": "spins opposed in all of the V–V pairs at 2.92 Å, none at 3.02 Å, all at 3.44 Å and none at 4.13 Å", "energy_meV_per_magnetic_atom": -88}, {"order": "spins opposed in 2/3 of the V–V pairs at 2.92 Å, all at 3.02 Å, none at 3.44 Å and all at 4.13 Å", "energy_meV_per_magnetic_atom": -78}, {"order": "parallel spins", "energy_meV_per_magnetic_atom": 0}]}, "ground_state": {"method": "r²SCAN+U", "program": "dft", "energy_above_hull_meV_per_atom": 62}, "notes_on_the_results": {"notes": ["By their coarse meshes of k-points, the list's energies can be several meV off.", "The crystal lies 62 meV per atom above another structure of this formula, one from the Materials Project in space group I4_1/a.", "Spins are opposed in all of the V–V pairs at 2.88 Å and in all at 3.03 Å. The pairs that O bridges at over 140° are V–O–V at 4.08 Å (177°), all parallel.", "This is the lowest state found from 39 collinear starts. The list's distances and energies, per V, are from rougher runs with fewer k-points, on the structure relaxed from parallel spins. With the two compared states relaxed and with the full k-points, this state lies 117 meV per V below parallel spins. The list leaves out further states, from −72 up.", "The electrons with a U may settle in several states, and this is the lowest that a search found in this cell."]}}